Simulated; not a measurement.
{"formula": "CaCu3Ga2Nb2O12", "space_group": "Pn-3", "property": "band gap and magnetic moments under pressure", "method": {"name": "r²SCAN, from cells of slightly less and more volume with the shape and atoms relaxed, at 0 K", "program": "dft", "known_error": "In our tests of r²SCAN on nine mostly stiff crystals without moments, the gap's dE/d ln V was on average 1.0 eV from the measured one and its dE/dP 7 meV per GPa, though a soft crystal's error per GPa can be many times that, and those tests say nothing of a magnet's slopes."}, "notes": ["The remaining notes are on the crystal's structure and ground state.", "r²SCAN can choose the wrong magnetic order, or give one to a crystal that really has none."], "caution": "Some of these results are doubtful; see the notes after them.", "structure": {"origin_choice": 2, "cell": {"a": 7.458}, "sites": [["Ca", "2a", 0.25, 0.25, 0.25], ["Cu", "6d", 0.25, 0.75, 0.75], ["Ga", "4b", 0, 0, 0], ["Nb", "4c", 0.5, 0.5, 0.5], ["O", "24h", 0.0541, 0.5735, 0.7494]], "relaxed_in": "r²SCAN", "starting_structure": "a calculated one from the Materials Project"}, "values": {"gap_slope_with_pressure_meV_per_GPa": 1.7, "gap_slope_with_log_volume_eV": -0.36, "least_direct_gap_slope_with_log_volume_eV": -0.36, "log_moment_slope_with_log_volume": 0.14, "hydrostatic_bulk_modulus_GPa": 217}, "ground_state": {"method": "r²SCAN", "program": "dft", "energy_above_hull_meV_per_atom": 50, "band_gap_eV": 1.53, "magnetic_order": "antiferromagnetic"}, "notes_on_the_results": {"notes": ["With 2% less and more volume (steps of 0.02 in ln V), and the shape and atoms relaxed, in the same magnetic order, the pressure changes by +4.54 and −4.14 GPa, which is a bulk modulus of 217 GPa.", "The r²SCAN gap changes by +6 meV when squeezed and by −8 meV when stretched, so dE/d ln V is −0.36 eV and dE/dP is 1.7 meV per GPa.", "The gap stays direct, so the least direct gap has nearly the same slope.", "The integral of the spin density's size, which is 0.16 μB per atom, changes by −0.30% when squeezed and by +0.28% when stretched, so d ln m/d ln V is 0.14.", "A slope of under 1 eV in the volume is within the method's error, so even its sign is unsure.", "The remaining notes are on the crystal's structure and ground state.", "Learned potentials relaxed some other structures of this formula and put them higher, and DFT didn't calculate them, so one may still be lower.", "Without a U, the gap in r²SCAN of a compound with moments on an open d shell can be several times too narrow."]}, "run_times": {"this_property": ["r²SCAN relaxation in a fixed cell, 3 runs (40 atoms, 5×5×5 k-mesh, spin-polarised): from 48 s (2 steps) to 99 s (3 steps) on 16 vCPUs (Intel Xeon), summing to 3.6 min.", "r²SCAN single point with band energies, 3 runs (40 atoms, 5×5×5 k-mesh, bands at 19 k-points, spin-polarised): 46 s to 2.4 min each on 16 vCPUs (Intel Xeon), summing to 4.7 min.", "Together these used 2.2 vCPU-hours."]}}